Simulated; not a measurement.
{"formula": "CaAl2Te4", "space_group": "P4/nbm", "property": "point defect", "of": {"defect": "Te vacancy"}, "method": {"name": "r²SCAN+rVV10 supercell at one k-point, searched from several starting structures in PBEsol, corrected for its size, and set against HSE06's band edges", "program": "VASP 6.6.1, with our DFT code for the band edges and the permittivity, and pydefect 0.10.1 for the correction", "known_error": "Seven anion vacancies' levels were 0.6 eV from measured ones on average; formation energies were 0.5 eV off for Schottky and Frenkel pairs, nearly all in halides, and a like calculation of neutral oxygen vacancies was 0.8 eV off."}, "notes": ["Charges from +2 to −2 were calculated, in a supercell of 56 atoms whose images lie 13.2 Å apart. There, at one mean-value k-point, away from Γ, VASP relaxed 14 defect structures with PBEsol, and then, with r²SCAN+rVV10, the best at each charge that the defect held. A relaxation stops, often at its first step in the second functional, once it is predicted to gain under 4 meV more in the first or 8 meV in the second, and that gain is counted. One that runs out of steps may have up to 50 meV left. The size correction (after Kumagai and Oba) uses a static permittivity of 12.2 to 12.9 by axis.", "Only the nearest neighbours are listed, so longer bonds may be left out.", "The remaining notes are on the crystal's structure and ground state.", "The gap in r²SCAN+rVV10 is typically 20 to 30% too narrow, by our tests.", "With spin–orbit coupling a gap in r²SCAN+rVV10 is usually too narrow, so it needn't be nearer the real one than the gap without."], "values": {"host_band_gap_eV": 1.98, "stable_charges": [2, 0], "transition_levels": [{"charges": "+2/0", "above_valence_band_eV": 0.74, "below_conduction_band_eV": 1.23}], "formation_energy_with_fermi_level_at_valence_band_top_eV": {"+2": 0.53, "+1": 1.45, "0": 2.02, "-1": 4.08, "-2": 6.34}, "formation_energy_with_fermi_level_in_mid_gap_eV": 2.02, "growth_for_these_energies": {"favours_the_defect": "most", "chemical_potentials_from_elements_at_0_K_eV": {"Te": -0.74}, "in_equilibrium_with": ["the phases into which the crystal would decompose, in its place", "solid Al₂Te₃ from the Materials Project", "solid Al₇Te₁₀ from the Materials Project"]}, "opposite_growth": {"chemical_potentials_from_elements_at_0_K_eV": {"Te": -0.03}, "in_equilibrium_with": ["the phases into which the crystal would decompose, in its place", "solid Al₂Te₃ from the Materials Project", "solid Al₂Te₅ from the Materials Project"], "adds_to_formation_energy_eV": 0.71}, "capture_of_a_carrier": {"charge_before": 2, "captures": "electron", "zero_phonon_line_eV": 1.06, "relaxation_energy_eV": 0.9, "mean_phonon_energy_meV": 7, "huang_rhys_factor": 138.6, "classical_barrier_to_nonradiative_capture_eV": 0.01, "emission_peak_if_radiative_eV": null, "emission_width_at_300_K_eV": null}}, "structure": {"origin_choice": 2, "cell": {"a": 8.08, "c": 6.703}, "sites": [["Ca", "2a", 0.25, 0.25, 0], ["Al", "2c", 0.75, 0.25, 0], ["Al", "2d", 0.75, 0.25, 0.5], ["Te", "8m", 0.0725, 0.9275, 0.2474]], "relaxed_in": "r²SCAN+rVV10", "starting_structure": "a calculated one, made by putting other elements into a structure from the Materials Project or the Crystallography Open Database and relaxing it with the learned potential PET-OMat"}, "ground_state": {"method": "r²SCAN+rVV10", "program": "our DFT code", "energy_above_hull_meV_per_atom": 7, "magnetic_order": "none"}, "notes_on_the_results": {"notes": ["Aligned by the mean electrostatic potential, HSE06's valence-band top lies 0.25 eV below r²SCAN+rVV10's, and its conduction-band bottom 0.05 eV above r²SCAN+rVV10's, whose gap is 1.69 eV with the supercell's settings. These values leave out spin–orbit coupling, which narrows the ground state's gap by 0.12 eV. Unless it is said below, a deep level stays put while those edges move, so its depth changes by that edge's shift.", "The level (+2/0) takes more than one electron at once (negative U), and there the charge +1 lies 0.17 eV higher. No negative state was found to be stable in the gap (though the crossing (0/−1) lies only 0.09 eV inside the conduction band).", "At a charge of +2, one Al atom nearby moves 1.3 Å away from the site, and then has 4 Te at 2.56 to 2.82 Å and 1 Al at 3.02 Å, while one other Al atom moves 0.9 Å away from the site. At a charge of 0, its 2 nearest Al (at first 2.63 Å away) move about 0.3 Å inwards.", "At a charge of −2 it or the atoms near it can rearrange, but the best such structure that was found misses being stable by 0.37 eV where it comes nearest: its 2 nearest Al (at first 2.63 Å away) move about 0.6 Å inwards.", "These energies put the crystal 7 meV per atom above its competing phases of other formulas, which is within the functional's error, so it is taken as level with them, which narrows the chemical potentials' range or fixes them.", "At a charge of +2 the defect can capture an electron from the conduction-band bottom, which frees 1.06 eV. The atoms then move, by 9.1 amu^½ Å in mass-weighted distance, and give 0.90 eV to phonons, so the emission peaks at 0.16 eV. Of that relaxation, 0.10 eV is the correction for the cell's size, mostly for the ions' polarisation beyond it. The motion and its forces are only those within the cell. By the forces that set off that motion, the phonons' mean energy is 7 meV, and so the Huang–Rhys factor is 139. That makes the band 0.18 eV wide at half its height in the cold, and 0.51 eV at 300 K. The two states' parabolas cross 0.01 eV up, which is the classical barrier to capture without light. Any error in HSE06's gap passes into these energies. This capture is at the level (+2/+1), 0.92 eV above the valence-band top and 1.06 eV below the conduction-band bottom. That isn't among the levels above, since the state at a charge of +1 misses being stable by 0.17 eV where it comes nearest. In that state, with one unpaired electron and 65% of the atoms' spin on one Te and two Al, its 2 nearest Al (at first 2.63 Å away) move by up to 0.2 Å outwards and 0.1 Å inwards. Stiff modes rule the phonons' mean energy, so the Huang–Rhys factor is a lower bound. By these energies so much of what the capture frees goes to phonons that it would hardly give light, so its peak and width are only for information. In our tests in GaN, this method's emission peaks were 0.15 to 0.9 eV too low."]}, "run_times": {"this_property": ["Our DFT code, r²SCAN single point, 2 runs (14 atoms): 10 s (24 k-points) and 15 s (96 k-points) on 4 vCPUs (AMD EPYC).", "Our DFT code, r²SCAN single point with band energies (14 atoms, 24 k-points, bands at 53 k-points): 12 s on 16 vCPUs (AMD EPYC).", "Our DFT code, r²SCAN single point with band energies (14 atoms, 24 k-points, bands at 28 k-points): 20 s on 4 vCPUs (AMD EPYC).", "Our DFT code, HSE06 single point with band energies (14 atoms, 36 k-points, bands at 1 k-point): 53 s on 16 vCPUs (AMD EPYC).", "Our DFT code, r²SCAN single point with band energies (14 atoms, 54 k-points, bands at 4 k-points): 14 s on 4 vCPUs (Intel Xeon).", "Our DFT code, r²SCAN DFPT Γ-point phonons, permittivity and Born charges with their ground state (14 atoms, 36 k-points, further k-points of its own for the field's response): 1.8 min on 16 vCPUs (Intel Xeon).", "pydefect, finite-size charge corrections, 16 runs: 2 to 3 s each on 4 vCPUs (AMD EPYC), summing to 41 s.", "Its runs, timed or not, include those on the perfect crystal, and any on an element, but not those behind its hull of competing phases."]}}